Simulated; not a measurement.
{"formula": "CoP2", "space_group": "P2_1/c", "property": "the gap in a hybrid made for molecules, with unscreened exchange at long range", "method": {"name": "a long-range corrected hybrid, starting from the crystal as relaxed in r²SCAN", "program": "dft", "settings": {"hybrid": "LC-wPBE"}, "run_in": "LC-ωPBE", "as_run": ["The DFT code calculated the crystal as relaxed in r²SCAN, with no atom moved, in LC-ωPBE, which has no exact exchange at short range and 100% at long range, on PBE."], "in_general": "CAM-B3LYP (Yanai et al., 2004) and LC-ωPBE (Vydrov and Scuseria, 2006) lack a crystal's screening. Spin–orbit coupling and zero-point motion are left out. Allowing for those, in our tests CAM-B3LYP's gaps were 1 to 3 eV too wide in semiconductors and main-group oxides, and LC-ωPBE's 4 to 5, reaching 5 and 7 with partly filled d shells. CAM-B3LYP was within about 1 eV in alkali halides and alkaline-earth fluorides. The DFT code gives the levels and the moments. Our own scripts find the band edges, taking levels between the k-mesh's points from a like hybrid of shorter range.", "caveats": ["If this gap lies between the filled and the empty d levels of Co, a hybrid may overstate it, since in pyrite HSE06 sets such levels over 1 eV farther apart than GW does (Zhang and Jiang, 2021, Front. Chem. 9, 747972)."]}, "notes": ["The DFT code calculated the crystal as relaxed in r²SCAN, with no atom moved, in LC-ωPBE, which has no exact exchange at short range and 100% at long range, on PBE."], "values": {"band_gap_by_LC-ωPBE_in_eV": 4.86}, "structure": {"cell": {"a": 5.519, "b": 5.523, "c": 5.586, "beta": 114.34}, "sites": [["Co", "4e", 0.2279, 0.0019, 0.2123], ["P", "4e", 0.1607, 0.1279, 0.8187], ["P", "4e", 0.3424, 0.6262, 0.1327]], "relaxed_in": "r²SCAN", "starting_structure": "a measured one from the Crystallography Open Database"}, "notes_on_the_results": {"notes": ["Band gap (LC-ωPBE): 4.86 eV, direct, at the zone-boundary point k = (0.5, 0, 0). If this gap lies between the filled and the empty d levels of Co, a hybrid may overstate it, since in pyrite HSE06 sets such levels over 1 eV farther apart than GW does (Zhang and Jiang, 2021, Front. Chem. 9, 747972). r²SCAN's own gap is 0.56 eV, from the zone-boundary point k = (0.5, 0, 0) to a point near k = (0.04, 0, 0.22), and its least direct gap is 0.58 eV. Here k is in the reciprocal axes of the conventional cell."]}, "run_times": {"this_calculation": ["LC-ωPBE single point (12 atoms, 90 k-points): 90 s on 16 vCPUs (AMD EPYC).", "The DFT code, double-range-separated hybrid single point with band energies (12 atoms, 90 k-points, bands at 12 k-points): 2.8 min on 16 vCPUs (AMD EPYC).", "Together these used 68 vCPU-minutes."]}}